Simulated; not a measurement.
{"material": "amorphous SiO₂/largely crystalline HfO₂ with an oxide layer of 75% Lu and 25% Dy", "family": "dipole layers between amorphous silica and largely crystalline hafnia", "design": {"dopant": "Dy", "codopant": "Lu", "share": 75}, "added_cations_1e14_per_cm2": {"Dy": 1.81, "Lu": 5.44}, "method": "Learned potentials made this structure. NEP89 quenched the two films, and PET-MAD relaxed them, and then, with every mass set to 25 u, melted the middle of the stack at 5000 K, held it at 3200 K for 4.5 ps, cooled it to 1400 K in 9 ps and then to 100 K, and relaxed it. r²SCAN in our DFT code at 500 eV (PAW, Γ point, dipole correction) then relaxed it for up to 12 steps, towards 0.12 eV/Å. Atoms tagged 0 stayed where the potentials put them, and those tagged 2 moved as one body. The undoped stacks' and crystalline oxides' values were calculated beforehand in our DFT code, with the same PAW files. A threshold shift is the vacuum step of a blank, which is the same stack with a layer of HfO₂, less this stack's. The learned potential is poor for open 4f shells, so it melted Y in place of Dy, and only the DFT relaxation tells the two apart. There Dy is trivalent, with its 4f electrons held in the core, so their levels are left out of the gap.", "check_against_measurements": "This method missed its check: for six elements, differences between mean shifts were 0.32 V off, where 0.25 was allowed and predicting no change gives 0.44. That supports a large change's direction, and not its size. The other quantities are unchecked. Measured with Dy alone, in other stacks: about −0.25 V from a 1 nm cap, of which an unknown share reached the interface (Van Elshocht et al., Journal of Vacuum Science and Technology B 27, 209, 2009). No measured shift was compared for Lu.", "limits": "There is no silicon channel, gate metal or fixed charge, and the layer was put at the interface by hand. The potentials have no explicit long-range electrostatics. PET-MAD's energies favour large dipoles more than r²SCAN's do, so it probably exaggerates differences between layers. The slab's free faces can set its gap. The melt's height is fixed by an assumed volume for each oxide, which the added thickness mostly repeats.", "note": "This is one small glass. Its step scatters from glass to glass by 0.6 to 1.2 V, depending on the layer, so only the mean of many is a prediction. A state's shares are as our DFT code divides it among the atoms, and another division would give other shares.", "caution": "Some of these results are doubtful; see the notes after them.", "zero_of_the_shifts": "The blank only adds HfO₂ to HfO₂, which should shift nothing, yet its vacuum step lies 0.26 ± 0.05 V from that of the stack with no layer, for an unknown cause. So the zero of these shifts is unsure by about that much, and those from the blank were mostly more negative than the measured ones.", "threshold_shift_of_all_cells_V": {"mean": -0.384, "standard_error": 0.072, "cells": 127, "mean_from_the_stack_with_no_layer": -0.117}, "r2SCAN": {"vacuum_step_hafnia_less_silica_eV": -0.609, "slab_gap_eV": 4.196, "highest_filled_state_shares": {"O": 0.95, "Si": 0.0, "Hf": 0.05, "Lu": 0.0, "Dy": 0.0}, "lowest_empty_state_shares": {"O": 0.62, "Si": 0.08, "Hf": 0.1, "Lu": 0.18, "Dy": 0.02}, "threshold_shift_V": -1.252, "largest_force_left_eV_per_angstrom": 0.074, "dopants": {"Dy": {"effective_coordination_number": 5.76, "oxygen_bond_angstrom": 2.286, "share_of_its_oxygens_on_Si": 0.46, "share_of_its_oxygens_on_Hf": 0.38}, "Lu": {"effective_coordination_number": 4.38, "oxygen_bond_angstrom": 2.157, "share_of_its_oxygens_on_Si": 0.62, "share_of_its_oxygens_on_Hf": 0.38}}, "Si_O_Si_bridges": 40, "oxygens_on_one_Si": 16, "O_O_bonds": 0}, "structure_from_the_learned_potentials": {"cell_angstrom": [10.5, 10.5, 29.0], "elements": "O O O O Si O Si O O O O O Si O O Si Si Si O Si Si O O O Si O Si O O Si O O O Si O O O O O Si Si O O Si O O O O O Si Si O O O O O O Si Si O Si O O O Si Si O O Si O O Si O Hf Hf O O O O O O O O O O O O Hf O O Hf Hf O O O Hf Hf O O Hf O Hf Hf O Hf Hf Hf Hf O O Hf O Hf O O O O O O O O O O Hf O O O O Hf Hf Hf Hf O O O O Hf O Hf O O Hf O O Lu O O O O Dy O O Lu O Dy O Lu O Lu Lu O O O Lu", "tags": "01001111001000010100011011110001001000001110110010001011111100011010110121211222221112211222122211121112112111222212111121112122211212222221211111111111111111111111", "positions_angstrom": [[7.958, 3.794, 7.59], [4.051, 6.917, 12.137], [5.118, 6.359, 5.29], [9.864, 5.05, 6.04], [2.88, 9.717, 9.509], [0.911, 2.872, 9.792], [4.548, 4.322, 10.164], [5.3, 6.368, 14.262], [9.252, 0.925, 7.742], [0.346, 1.408, 5.609], [5.014, 5.854, 9.856], [6.62, 9.999, 7.604], [1.799, 3.466, 8.553], [5.679, 4.941, 7.379], [5.818, 0.955, 5.431], [10.171, 6.908, 12.202], [1.825, 1.175, 6.286], [5.523, 7.177, 12.891], [1.164, 7.209, 6.497], [4.845, 2.131, 5.982], [5.746, 4.946, 5.746], [6.032, 3.533, 9.663], [5.707, 3.66, 15.266], [1.703, 10.051, 6.292], [0.921, 1.367, 10.496], [2.891, 8.708, 13.486], [2.8, 1.628, 15.704], [2.784, 0.949, 14.232], [5.318, 7.782, 7.62], [0.31, 5.913, 7.071], [3.46, 8.271, 5.945], [4.52, 3.869, 11.703], [8.858, 8.914, 8.771], [5.643, 9.071, 8.553], [2.904, 8.828, 10.862], [2.117, 8.838, 8.371], [7.311, 4.863, 5.282], [4.976, 3.59, 5.23], [1.847, 2.175, 7.574], [2.095, 8.552, 6.772], [9.024, 7.372, 9.259], [0.698, 4.146, 16.737], [7.762, 0.736, 10.007], [9.296, 1.217, 6.112], [9.437, 7.857, 13.264], [3.287, 3.891, 9.217], [4.357, 10.012, 8.871], [9.771, 6.56, 8.097], [6.022, 8.402, 9.98], [6.4, 3.652, 8.063], [5.002, 7.804, 6.02], [8.697, 2.614, 5.536], [9.762, 7.315, 10.678], [8.28, 0.032, 5.563], [10.327, 0.301, 9.948], [5.264, 9.433, 17.894], [1.323, 7.03, 12.172], [8.952, 0.071, 9.118], [5.149, 10.465, 16.594], [8.269, 5.264, 14.497], [6.719, 10.214, 5.967], [3.318, 1.574, 5.708], [5.481, 2.404, 7.492], [5.986, 8.709, 13.203], [2.701, 7.843, 12.13], [8.514, 4.124, 6.094], [2.332, 0.657, 9.989], [6.064, 8.851, 5.342], [6.285, 6.8, 10.228], [6.584, 6.569, 11.815], [1.253, 4.799, 7.804], [8.958, 4.348, 13.364], [6.281, 2.421, 21.946], [3.951, 9.349, 19.605], [7.746, 2.419, 23.339], [4.732, 6.362, 17.556], [5.906, 2.476, 18.37], [1.028, 5.922, 21.95], [1.029, 9.426, 21.946], [1.031, 2.425, 21.956], [9.004, 9.435, 21.748], [3.792, 7.675, 23.705], [4.701, 0.683, 20.084], [7.396, 8.232, 16.155], [10.248, 4.446, 20.202], [6.598, 4.167, 23.768], [3.755, 9.436, 21.75], [6.501, 7.57, 17.692], [9.939, 2.236, 18.286], [3.791, 4.173, 23.716], [5.168, 7.67, 22.24], [7.751, 5.918, 23.338], [7.624, 6.519, 9.382], [1.354, 7.674, 23.758], [9.007, 2.422, 21.757], [5.162, 0.672, 22.238], [5.914, 4.149, 17.149], [1.308, 1.231, 16.287], [0.766, 1.501, 12.076], [10.412, 0.675, 22.241], [2.922, 3.206, 15.333], [0.942, 7.44, 18.44], [9.031, 9.419, 19.657], [6.604, 7.67, 23.764], [2.496, 4.891, 16.557], [0.881, 0.568, 18.281], [7.751, 9.423, 23.335], [7.935, 2.311, 18.786], [7.806, 0.364, 19.197], [10.471, 0.346, 20.085], [2.501, 5.922, 23.335], [6.278, 9.421, 21.95], [2.499, 2.423, 23.343], [9.038, 4.174, 23.712], [7.835, 3.119, 16.832], [1.347, 0.672, 23.767], [7.916, 3.345, 12.574], [5.094, 7.633, 20.013], [2.504, 10.009, 18.467], [3.992, 1.151, 16.751], [9.038, 0.671, 23.713], [10.209, 7.589, 20.14], [4.748, 4.278, 20.13], [3.854, 6.037, 19.516], [6.595, 0.672, 23.764], [7.291, 5.68, 17.428], [3.789, 0.675, 23.712], [1.35, 4.176, 23.77], [10.416, 7.674, 22.236], [4.129, 2.507, 19.397], [8.712, 5.843, 19.67], [10.415, 4.171, 22.244], [4.51, 9.508, 15.445], [9.005, 5.924, 21.752], [9.043, 7.676, 23.706], [3.758, 5.919, 21.752], [2.5, 9.426, 23.333], [3.756, 2.427, 21.758], [5.163, 4.168, 22.243], [10.384, 9.218, 18.027], [6.279, 5.918, 21.953], [0.742, 3.723, 18.74], [1.939, 7.021, 16.73], [2.584, 7.687, 19.606], [4.314, 4.379, 13.83], [7.788, 7.721, 19.23], [9.95, 5.984, 18.066], [8.935, 0.407, 14.318], [2.095, 2.257, 19.027], [7.395, 2.054, 14.703], [2.87, 5.609, 14.741], [9.865, 5.302, 12.411], [9.097, 4.807, 16.328], [3.92, 3.893, 17.684], [3.498, 7.59, 15.32], [5.965, 1.269, 12.986], [7.993, 8.976, 14.297], [2.067, 5.345, 18.749], [0.304, 1.39, 14.07], [4.44, 10.334, 13.479], [6.486, 0.556, 15.964], [9.743, 3.232, 14.341], [7.728, 4.134, 19.575], [6.829, 2.115, 11.278]]}, "structure_after_r2SCAN": {"cell_angstrom": [10.5, 10.5, 29.0], "elements": "O O O O Si O Si O O O O O Si O O Si Si Si O Si Si O O O Si O Si O O Si O O O Si O O O O O Si Si O O Si O O O O O Si Si O O O O O O Si Si O Si O O O Si Si O O Si O O Si O Hf Hf O O O O O O O O O O O O Hf O O Hf Hf O O O Hf Hf O O Hf O Hf Hf O Hf Hf Hf Hf O O Hf O Hf O O O O O O O O O O Hf O O O O Hf Hf Hf Hf O O O O Hf O Hf O O Hf O O Lu O O O O Dy O O Lu O Dy O Lu O Lu Lu O O O Lu", "tags": "01001111001000010100011011110001001000001110110010001011111100011010110121211222221112211222122211121112112111222212111121112122211212222221211111111111111111111111", "positions_angstrom": [[7.958, 3.794, 7.59], [4.142, 6.941, 12.065], [5.118, 6.359, 5.29], [9.864, 5.05, 6.04], [2.884, 9.723, 9.505], [0.885, 2.88, 9.767], [4.544, 4.334, 10.118], [5.419, 6.35, 14.185], [9.252, 0.925, 7.742], [0.346, 1.408, 5.609], [4.986, 5.865, 9.792], [6.62, 9.999, 7.604], [1.799, 3.466, 8.553], [5.679, 4.941, 7.379], [5.818, 0.955, 5.431], [10.259, 6.884, 12.127], [1.825, 1.175, 6.286], [5.624, 7.145, 12.814], [1.164, 7.209, 6.497], [4.845, 2.131, 5.982], [5.746, 4.946, 5.746], [6.034, 3.562, 9.645], [5.786, 3.621, 15.131], [1.703, 10.051, 6.292], [0.926, 1.372, 10.455], [2.918, 8.644, 13.484], [2.908, 1.623, 15.512], [2.945, 0.975, 14.038], [5.318, 7.782, 7.62], [0.31, 5.913, 7.071], [3.46, 8.271, 5.945], [4.529, 3.842, 11.636], [8.858, 8.914, 8.771], [5.643, 9.071, 8.553], [2.987, 8.914, 10.908], [2.117, 8.838, 8.371], [7.311, 4.863, 5.282], [4.976, 3.59, 5.23], [1.847, 2.175, 7.574], [2.095, 8.552, 6.772], [9.006, 7.369, 9.237], [0.738, 4.152, 16.533], [7.744, 0.708, 9.965], [9.296, 1.217, 6.112], [9.6, 7.828, 13.238], [3.289, 3.877, 9.186], [4.357, 10.012, 8.871], [9.771, 6.56, 8.097], [6.027, 8.395, 9.973], [6.4, 3.652, 8.063], [5.002, 7.804, 6.02], [8.697, 2.614, 5.536], [9.732, 7.314, 10.654], [8.28, 0.032, 5.563], [10.322, 0.3, 9.945], [5.257, 9.394, 17.657], [1.403, 6.997, 11.996], [8.954, 0.058, 9.108], [5.248, 10.487, 16.405], [8.291, 5.322, 14.324], [6.719, 10.214, 5.967], [3.318, 1.574, 5.708], [5.481, 2.404, 7.492], [6.112, 8.675, 13.056], [2.765, 7.823, 12.112], [8.514, 4.124, 6.094], [2.327, 0.675, 9.92], [6.064, 8.851, 5.342], [6.281, 6.781, 10.164], [6.637, 6.481, 11.723], [1.253, 4.799, 7.804], [8.988, 4.368, 13.234], [6.336, 2.408, 21.692], [3.973, 9.307, 19.369], [7.8, 2.405, 23.085], [4.734, 6.433, 17.296], [5.984, 2.471, 18.198], [1.083, 5.908, 21.695], [1.083, 9.412, 21.692], [1.086, 2.411, 21.702], [9.058, 9.421, 21.494], [3.847, 7.662, 23.451], [4.723, 0.646, 19.832], [7.427, 8.26, 16.023], [10.314, 4.446, 19.936], [6.653, 4.154, 23.514], [3.81, 9.422, 21.496], [6.532, 7.578, 17.55], [10.004, 2.198, 18.056], [3.845, 4.16, 23.462], [5.223, 7.656, 21.986], [7.805, 5.905, 23.084], [7.603, 6.52, 9.29], [1.408, 7.661, 23.504], [9.061, 2.409, 21.503], [5.217, 0.658, 21.984], [6.005, 4.14, 17.002], [1.406, 1.204, 16.065], [0.828, 1.518, 12.027], [10.467, 0.661, 21.987], [2.981, 3.213, 15.181], [0.996, 7.497, 18.208], [9.058, 9.414, 19.422], [6.658, 7.656, 23.51], [2.538, 4.916, 16.374], [0.919, 0.529, 18.052], [7.805, 9.41, 23.081], [8.012, 2.302, 18.611], [7.83, 0.368, 19.042], [10.535, 0.329, 19.85], [2.555, 5.908, 23.081], [6.332, 9.407, 21.696], [2.554, 2.409, 23.089], [9.093, 4.16, 23.458], [7.916, 3.151, 16.666], [1.401, 0.658, 23.513], [7.948, 3.382, 12.44], [5.15, 7.606, 19.74], [2.492, 9.885, 18.214], [4.061, 1.148, 16.599], [9.092, 0.658, 23.459], [10.27, 7.598, 19.899], [4.818, 4.261, 19.897], [3.891, 5.998, 19.278], [6.65, 0.658, 23.51], [7.335, 5.705, 17.296], [3.843, 0.661, 23.458], [1.404, 4.162, 23.516], [10.47, 7.661, 21.982], [4.19, 2.479, 19.176], [8.78, 5.859, 19.418], [10.469, 4.158, 21.99], [4.678, 9.59, 15.183], [9.06, 5.911, 21.498], [9.097, 7.662, 23.451], [3.812, 5.906, 21.498], [2.554, 9.413, 23.079], [3.81, 2.413, 21.504], [5.217, 4.154, 21.989], [10.369, 9.237, 17.768], [6.334, 5.904, 21.699], [0.814, 3.671, 18.514], [1.993, 7.038, 16.529], [2.635, 7.638, 19.417], [4.382, 4.363, 13.739], [7.825, 7.736, 19.072], [9.998, 6.077, 17.805], [8.99, 0.42, 14.186], [2.169, 2.209, 18.781], [7.451, 2.055, 14.609], [2.977, 5.66, 14.592], [9.968, 5.275, 12.308], [9.154, 4.85, 16.144], [4.0, 3.954, 17.504], [3.705, 7.593, 15.311], [6.029, 1.246, 12.918], [8.087, 8.968, 14.17], [2.105, 5.323, 18.525], [0.336, 1.418, 14.011], [4.47, 10.283, 13.2], [6.634, 0.618, 15.966], [9.732, 3.254, 14.238], [7.8, 4.136, 19.354], [6.838, 2.128, 11.22]]}, "notes_on_the_results": {"known_limit": "Where our DFT code holds a lanthanide's 4f shell in the core, it uses pslibrary's PAW files with an added f projector. That projector was set by agreement with VASP, so a repeat in VASP isn't wholly independent. "}, "run_times": ["melt and quench of 2 cells with the learned potential PET-MAD, 64 runs (164 atoms): 2,667 to 5,602 s each on 4 vCPUs (AMD EPYC, Intel Xeon).", "r²SCAN relaxation in our DFT code, 127 runs (164 atoms): 112 to 2,844 s each on 16 vCPUs (AMD EPYC, Intel Xeon).", "HSE06 single point in our DFT code, 4 runs (164 atoms): 563 to 2,771 s each on 16 vCPUs (AMD EPYC, Intel Xeon)."]}